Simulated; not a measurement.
{"film": "amorphous In–Sn oxide (In:Sn = 1:1)", "defect": "an oxygen vacancy", "series": "Oxygen vacancies in amorphous In–Sn oxide (In:Sn = 1:1), from site to site", "method": "Plane-wave PAW DFT in our DFT code, at the one k-point (¼, ¼, ¼) and at the film's own fixed lattice. r²SCAN found the structures, with the middle of a smooth cutoff at 330 eV in the searches and then at 540 eV. HSE06, DD-PBE0 and HISS are single points at those structures, at 510 eV. DD-PBE0 has 1/ε∞ = 0.252 of exact exchange, by the film's calculated ε∞, and HISS is a double range-separated hybrid. An even number of electrons was relaxed without spin, and then tested for a lower magnetic state in r²SCAN, but in the hybrids only at saddles with a narrow gap. \"HSE06, relaxed\" is no single point, but has each structure converged again in HSE06. At each charge DFT relaxed starting structures about the site, and for a full shell that stayed there a learned potential proposed more. The lowest form at the site was taken, which needn't be the lowest in the cell. Where hops were searched, it then settled, step by step, into any lower minimum that it reaches with its electrons kept, either over less than 0.2 eV or, if that minimum is no hop away, by a way no higher than its lowest hop. Values are for the settled form unless they say otherwise. A vacancy lies at that O site of the perfect film which is left over when all O are matched to those by the least movement, so it can move while trapped electrons stay on some of the same metals. An ionised one often settles at another site, and its main level then includes that move. Annealing, which wasn't done, would let an ionised one find lower sites and the glass close up further about it, and so raise its levels. Where no other start held two electrons, some moved metals or an O by 1 to 3 Å to make room for them, and how fast such a form arises is unknown. A formation energy has the Fermi level at the conduction edge, counts O from ½O₂ and H from ½H₂ at rest, and has Kumagai and Oba's correction for a charge's images. A level (q/q′) is the Fermi level at which those charges tie. Levels are counted from the same method's conduction edge in the perfect cell, with its atoms at rest, so a negative one is in the gap and a positive one in the band. That edge is at Γ, from a 2×2×2 mesh. Electrons that spread over more than a quarter of the atoms are the band's, and give no value. Atoms' shares and charges, lengths and harmonic wavenumbers are r²SCAN's. A free energy adds the ideal gas and three modes for each atom that comes or goes, and no other change in the film's vibrations or edges. To see whether the glass itself had relaxed, each full shell's form was undone, with any missing O put back in the best of up to 25 holes. A form one hop away wasn't, and may include such a gain. It's the end of one of the lowest few hops, and others may end lower. A metal counts as bonded to O and to H within 2.65 and 2.45 Å for In and 2.6 and 2.35 Å for Sn. A bond to O is broken or made if it passes that by 0.15 Å on both sides. Coordinates are in Å from the O, the vacant site, the H or the middle of two H.", "film's_making": "The film is modelled by 6 cubic and periodic cells of 154 atoms, with no surface and no hydrogen of their own. They're fully oxidised (In at +3, Sn at +4), so no cation dopes them, and they have no carriers. A learned potential cooled each from a melt, at 30 K/ps from 1,900 to 700 K, at no pressure. Its cations began mixed at random, and cells so small can't show whether they would separate. 1 more of this film's cells was dropped for beginning to crystallise. r²SCAN relaxed the cells to zero pressure, though a cube keeps a shear stress, mostly of 1 to 2 GPa, and aged them: it put a vacancy (neutral, and +2) or a proton at each O, or a hydride beside each metal atom, relaxed, undid that and relaxed again, and kept forms that were over 0.04 eV lower with no O–O or metal–metal bond. A wider search can still find lower ones. A sputtered or ALD film isn't made so, and its structure may differ.", "known_errors": "A random sample of defects was repeated, across some tens of amorphous oxides of In or Sn with various other cations. At the same structures, 34 r²SCAN levels differed in VASP by 0.03 eV, and 70 formation energies by 0.05 (root mean squares; 2 and 4% of the gap). From each method's conduction edge, 136 levels lay on average 0.53 eV higher in r²SCAN than in the RPA with G₀W₀'s edge, and 0.38 higher in HSE06 (20 and 14% of G₀W₀'s gap). DD-PBE0's and HISS's differed from the RPA's by 2 and 4% of it (root mean squares), though their gaps are 19 and 23% wider. None of those was a one-electron level, or that of a hydroxyl's own search. The following tests are of the same methods in amorphous In–Ga–Zn oxides, and not in this film. At 34 sites r²SCAN's search was repeated with twice the effort and another seed. Of their 60 forms, 49 kept their energy within 0.05 eV. Seven came out lower, by up to 0.4 eV (about 30% of r²SCAN's gap), and four higher, by up to 0.75. Forms in five compositions were relaxed again in cells eight times as large, in r²SCAN at the lower cutoff and with no new search. Some bare vacancies then gave their electrons to the band, and fell by 0.4 to 1.5 eV (30% of r²SCAN's gap or more), so the small cell can hold forms that a film wouldn't. They were all three neutral ones whose filled level lay within 0.3 eV of the conduction edge, three of 13 from there to 0.7, and seven of nine at +1 within 0.6, but none of 13 deeper forms. With electrons kept at the defect, 39 levels moved by 0.05 eV (root mean square; 4% of that gap), and 81 formation energies by 0.06, but 20 others, in which more than five atoms move over 0.5 Å, by 0.18 (15%). Where the ionised vacancy barely stays at its site, how far it settles depends on the search. ", "lab_check": "Nothing that this method gives for defects in this film has been checked against measurements. Against six measured amorphous oxides with Sn or Mg, HSE06's gaps were on average 31% too narrow, and HISS's and DD-PBE0's 12 and 15% off (root mean squares). What follows is of the same method in oxides of In, Ga and Zn alone. We found no measured thermodynamic level or formation energy of this defect in an amorphous film, so those and their trends with composition are unchecked. In crystalline ZnO, each method makes the vacancy deep, with no stable +1 charge, as is observed. Its filled level's depth there was 32% (1.0 eV) less than its absorption peak's energy in HSE06, which misses our bar of 0.8 eV, and 9 to 11% less in DD-PBE0 and HISS. With no bar set, 53 neutral vacancies' filled levels in amorphous InGaZnO₄ were compared with the mean optical depths of states in two sorts of transistor, which were put down to vacancies only by comparison with DFT. On average HSE06's were 17 and 31% too shallow, DD-PBE0's 36 and 13% too deep, and HISS's within 15%. HSE06's gap of amorphous InGaZnO₄ is 21% under measured ones, and DD-PBE0's and HISS's are 8 to 9% over.", "cell": {"atoms": "In28 Sn28 O98", "side_Å": 12.58, "film's_density_g/cm³": 6.7}, "site": "cell 4, site 102 (In2Sn), an O that was chosen at random, apart from its cell's others", "that_O_in_the_perfect_film": {"its_metals_(and_how_many_O_each_has)": "Sn at 2.00 Å (5 O), In at 2.07 Å (6 O), In at 2.47 Å (6 O)", "Bader_charge_e": -1.29, "electron's_potential_energy_over_the_mean_at_O_eV": 0.44, "atoms_within_3.5_Å_xyz": "O 0.00 0.00 0.00; Sn 1.69 0.58 0.90; In -1.83 0.40 -0.88; In -0.07 -2.24 1.04; O 1.91 -1.44 1.01; O -2.00 -1.92 0.32; O -1.44 2.56 0.02; O 1.21 2.68 0.32; O -1.07 -0.93 2.67; O 0.98 1.32 2.58; O -0.96 1.43 -2.61; In 0.23 2.77 -1.51; In -0.52 2.67 1.90"}, "cell's_gap_eV": {"r²SCAN": 1.22, "HSE06": 2.2, "DD-PBE0": 2.91, "HISS": 3.18, "HSE06, relaxed": 2.26}, "calculated_static_permittivity_in_the_correction": 15.3, "charges": [{"charge": "+2", "starting_structures": "27, of which 1 went to another place or bonding", "film's_change": {"furthest_move": "O by 0.58 Å", "move_over_0.5_Å": "1 O and 1 Sn", "bonds_broken": "1 In–O", "bonds_made": "1 In–O and 2 Sn–O"}, "atoms_within_3.5_Å_xyz": "O 1.58 -1.19 0.65; In -2.05 0.38 -0.92; O -1.85 -1.64 0.14; Sn 2.13 0.65 1.26; In -0.18 -2.45 1.14; O -1.37 2.35 0.07; O 1.31 2.49 0.37; O -0.97 1.32 -2.50; O -1.09 -0.99 2.60; In 0.25 2.69 -1.48; O 0.94 1.24 2.69; In -0.46 2.69 1.97", "formation_energy_eV": {"r²SCAN": 2.0, "HSE06": 2.16, "DD-PBE0": 2.81, "HISS": 3.42, "HSE06, relaxed": 2.27}, "of_which_the_images'_correction_in_r²SCAN_eV": 0.35, "a_lower_form_one_hop_away": {"hop": "the vacancy moves", "barrier_in_r²SCAN_eV": 1.21, "formation_energy_eV": {"r²SCAN": 1.74, "HSE06": 1.97, "DD-PBE0": 2.62, "HISS": 3.32, "HSE06, relaxed": 2.08}}}, {"charge": "+1", "starting_structures": "4, of which 4 gave electrons to the conduction band", "no_form": "r²SCAN found none here, and the hybrids weren't tried."}, {"charge": "0", "starting_structures": "29, of which 10 gave electrons to the conduction band", "trapped_electrons": {"of_the_highest_filled_level": "Sn with 4 O has 26% (and gains 0.85 e), In with 5 O has 9% (and gains 0.22 e)", "closest_of_those_metals": "Sn–In at 3.49 Å, against 3.94 in the perfect film"}, "film's_change": {"furthest_move": "In by 0.45 Å"}, "atoms_within_3.5_Å_xyz": "Sn 1.33 0.53 0.61; In -1.82 0.41 -0.87; O 1.54 -1.52 0.78; O -1.93 -1.75 0.25; O -1.48 2.48 0.06; In -0.27 -2.62 1.21; O 0.95 1.25 2.46; O 1.11 2.84 0.31; O -1.13 -1.02 2.67; O -0.97 1.45 -2.58; In 0.19 2.86 -1.53; In -0.50 2.73 1.92; O 3.34 0.76 0.26", "trapped_electrons'_Kohn–Sham_level_eV": {"r²SCAN": -0.42, "HSE06": -0.87, "DD-PBE0": -1.53, "HISS": -1.33, "HSE06, relaxed": -1.05}, "formation_energy_eV": {"r²SCAN": 2.9, "HSE06": 2.73, "DD-PBE0": 2.76, "HISS": 3.22, "HSE06, relaxed": 2.73}}], "level_(+2/0)_from_the_conduction_edge_eV": {"r²SCAN": 0.45, "HSE06": 0.28, "DD-PBE0": -0.02, "HISS": -0.1, "HSE06, relaxed": 0.23}, "that_level_with_the_lower_forms_one_hop_away_eV": {"r²SCAN": 0.58, "HSE06": 0.38, "DD-PBE0": 0.07, "HISS": -0.05, "HSE06, relaxed": 0.33}, "stable_charge_at_the_conduction_edge,_before_any_hop": {"r²SCAN": "+2", "HSE06": "+2", "DD-PBE0": "0", "HISS": "0", "HSE06, relaxed": "+2"}, "those_methods_agree_on_it": false, "repeats": [{"method": "Exact exchange with RPA correlation in our DFT code, on r²SCAN's orbitals, with a screening cutoff of 200 eV and at the same k-point and structures. The program warns of so coarse a mesh, but in one InGaZnO₄ cell a 2×2×2 one moved a level and two barriers by under 0.01 eV (about 1% of a barrier). The gap and the edge are G₀W₀'s, on r²SCAN, with a 2×2×2 mesh and a screening cutoff of 100 eV, and the images' correction is r²SCAN's.", "cell's_gap_eV": 2.41, "level_(+2/0)_from_the_conduction_edge_eV": -0.06}], "notes": ["At charge 0, r²SCAN's search found a way under 0.2 eV high on which it gives electrons to the conduction band.", "In DD-PBE0, the other charge is the stable one after that hop."], "note_on_the_runs": "A run of rough relaxations has up to four, with the time of all and the steps of the longest.", "run_times": ["rough r²SCAN relaxations of a search, in our DFT code, 22 runs (153 to 154 atoms): 59 to 1,022 s each on 4 vCPUs (AMD EPYC, AMD EPYC 9755, Intel Xeon).", "relaxations with a learned potential, and not DFT, 2 runs (153 atoms): 7 to 9 s each on one shared H100.", "r²SCAN relaxation and single point, in our DFT code, 4 runs (153 to 154 atoms): 199 to 275 s each on 8 vCPUs (AMD EPYC 9755, Intel Xeon).", "single points in HSE06, DD-PBE0, HISS, with the search for lower states, in our DFT code, 3 runs (153 to 154 atoms): 35 to 40 s each on one H100.", "HSE06 relaxation and single point, in our DFT code, 3 runs (153 to 154 atoms): 19 to 22 s each on one H100.", "the molecule O₂ in each method, in our DFT code (2 atoms): 72 s on one H200.", "r²SCAN force constants by finite differences, in our DFT code (154 atoms): 268 s on 8 vCPUs (AMD EPYC 9755).", "single point with r²SCAN, then GW, in our DFT code (154 atoms): 35 s on one H100.", "single point with r²SCAN, then the RPA, in our DFT code, 2 runs (153 atoms): 81 to 83 s each on one H100.", "single points in r²SCAN, HSE06, DD-PBE0, HISS, with the search for lower states, in our DFT code (154 atoms): 101 s on one H100.", "single points in HSE06, with the search for lower states, in our DFT code (154 atoms): 33 s on one H100."]}